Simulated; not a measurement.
{"formula": "SrCa2Cu6", "space_group": "P6/mmm", "property": "plasma frequency and Fermi velocity", "method": {"name": "r²SCAN", "program": "The DFT code and BoltzTraP2 26.3.1", "known_error": "In our tests on 28 metals, its plasma frequencies missed the measured ones by 13% in the median and were mostly too high, most of all in the magnets Fe and FeSn, at 1.7 and 2.6 times the measured."}, "notes": ["BoltzTraP2 interpolated the bands from 629 irreducible k-points. The sums over the Fermi surface are at 300 K, without spin–orbit coupling. The plasma frequency is Drude's, unscreened. All electrons are taken to have one mean free path λ, which isn't calculated. Correlations that make electrons heavier are left out."], "values": {"plasma_frequency_eV": 5.45, "rms_fermi_velocity_1e5_m_per_s": 7.73, "resistivity_times_mean_free_path_1e-16_ohm_m2": 13.4, "lowest_plasma_frequency_eV": 4.48, "highest_plasma_frequency_eV": 5.87, "resistivity_times_mean_free_path_along_best_axis_1e-16_ohm_m2": 11.7, "resistivity_times_mean_free_path_along_worst_axis_1e-16_ohm_m2": 18.9}, "structure": {"cell": {"a": 7.263, "c": 3.981}, "sites": [["Sr", "1a", 0, 0, 0], ["Ca", "2c", "1/3", "2/3", 0], ["Cu", "6k", 0.3362, 0, 0.5]], "relaxed_in": "r²SCAN", "starting_structure": "a calculated one from the Alexandria database"}, "ground_state": {"method": "r²SCAN", "program": "dft", "energy_above_hull_meV_per_atom": 56, "magnetic_order": "none"}, "notes_on_the_results": {"notes": ["The plasma frequency is 5.87 eV in the ab plane and 4.48 along c, with a root mean square of 5.45. On their own k-mesh, these sums have 0.38 states per eV and atom at the Fermi level.", "The resistivity times λ is 11.7 × 10⁻¹⁶ Ω m² in the ab plane and 18.9 along c, with a harmonic mean of 13.4."]}, "run_times": {"this_property": ["r²SCAN single point with band energies, 2 runs (9 atoms, 360 k-points): 23 s (bands at 56 k-points) and 28 s (bands at 108 k-points) on 4 vCPUs (AMD EPYC).", "r²SCAN single point with band energies, 5 runs (9 atoms, 360 k-points): from 8 s (bands at 252 k-points) to 24 s (bands at 320 k-points) on 16 vCPUs, summing to 81 s.", "BoltzTraP2, band interpolation and Boltzmann transport, 4 runs (9 atoms): from 13 s (5 bands, 56 irreducible k-points) to 20 s (6 bands, 629 irreducible k-points) on 4 vCPUs (AMD EPYC), summing to 62 s.", "Together these used 29 vCPU-minutes."]}}